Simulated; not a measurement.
{"formula": "BiMn3O8", "space_group": "P4_332", "property": "magnetic ground state among collinear orders", "method": {"name": "r²SCAN+U (U = 1.7 eV on Mn)", "program": "dft", "known_error": "On oxides and halides with a U in our tests, it told rightly whether a magnet has a net moment or is an antiferromagnet in 158 of 184, missed measured ordered moments by 0.3 μB on average, and gave an order to 10 of 11 that really have none. Its competing phases and elements may have used any of our builds. Put on one zero, their energies agreed within 0.13 meV per atom in nine of ten, but about one magnetic run in fifty ended in another state."}, "notes": ["The moments are spins alone, and a site's is that within a sphere whose radius is about 0.4 of its atom's shortest bond.", "A label such as O1 counts that element's sites, in the structure's order.", "The values with spin–orbit coupling rest on a further run, with no atom moved and the spins started along c. All the others leave it out.", "In our tests on oxides, the gap in r²SCAN with a U missed measured ones by 0.5 eV on average, and was about as often too wide as too narrow."], "caution": "Some of these results are doubtful; see the notes after them.", "values": {"magnetic_order": "ferromagnetic", "kind_of_order_is_decided_in_this_method": true, "net_moment_μB_per_formula_unit": 8.0, "magnetisation_T": 0.61, "site_moments_μB": {"Bi": -0.07, "Mn": 2.6, "O1": -0.03, "O2": -0.13}, "with_spin_orbit": {"sizes_of_spin_moments_μB": {"Mn": 2.6}, "net_spin_moment_μB_per_formula_unit": 7.99}, "without_it_on_the_same_k_points": {"sizes_of_spin_moments_μB": {"Mn": 2.6}, "net_spin_moment_μB_per_formula_unit": 8.0}, "list_of_orders": [{"order": "parallel spins", "energy_meV_per_magnetic_atom": 0}, {"order": "spins opposed in 1/3 of the Mn–Mn pairs at 2.85 Å and 1/3 at 5.58 Å", "energy_meV_per_magnetic_atom": 58}, {"order": "spins opposed in 1/4 of the Mn–Mn pairs at 2.85 Å and half at 5.58 Å", "energy_meV_per_magnetic_atom": 77}, {"order": "spins opposed in half of the Mn–Mn pairs at 2.85 Å and none at 5.58 Å", "energy_meV_per_magnetic_atom": 86}]}, "structure": {"cell": {"a": 8.473}, "sites": [["Bi", "4a", 0.125, 0.125, 0.125], ["Mn", "12d", 0.125, 0.5983, 0.6517], ["O", "8c", 0.3761, 0.3761, 0.3761], ["O", "24e", 0.0707, 0.8617, 0.097]], "relaxed_in": "r²SCAN+U (U = 1.7 eV on Mn)", "starting_structure": "a calculated one from the Alexandria database"}, "ground_state": {"method": "r²SCAN+U", "program": "dft", "energy_above_hull_meV_per_atom": 123}, "notes_on_the_results": {"notes": ["By their coarse meshes of k-points, the list's energies can be several meV off.", "This is the lowest state found from 12 collinear starts. The list's distances and energies, per Mn, are from rougher runs with fewer k-points, on the structure relaxed from parallel spins. With the two compared states relaxed and with the full k-points, the best other state lies 53 meV per Mn higher. The list leaves out further states, from +98 up."]}}